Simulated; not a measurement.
{"material": "amorphous Hf₂Si₂O₅N₂", "defect": "Ti in place of Hf", "method": "These results are calculated by density functional theory, in the hybrid HSE06 unless a key names another functional. The film is modelled by 6 periodic cells, with no surface, which were chosen from 12 for a low energy, a wide gap and few dangling bonds. First the learned potential PET-MAD-S 1.6 quenched them from the melt at about 70 K/ps, with springs to keep hot anions from pairing. r²SCAN then aged each by keeping whichever of over 100 local disturbances lowered it, and r²SCAN+rVV10 relaxed it to zero stress. Plain r²SCAN then relaxed its atoms once more. Each site is a random Hf atom of a cell. The film only relaxes about the defect, and isn't melted or annealed with it, so an impurity that was there during growth may be bonded otherwise. Our plane-wave PAW DFT code relaxed each charge at fixed volume and spin, first in r²SCAN (500 eV) from distorted starts and from the neighbouring charges' structures, and then in HSE06 (450 eV) from the best of those, at Γ. Spin–orbit coupling and zero-point motion are left out. Charged cells have Kumagai and Oba's correction, and vertical levels that of Gake et al., both in our own code, with the film's dielectric constants from perturbation theory in r²SCAN, at Γ in one to three of its cells.", "known_error": "In our tests, mostly on vacancies, H and main-group guests in oxides and nitrides, a site's thermodynamic level in HSE06 moved by 0.05 eV in VASP at the same structures (root mean square), by 0.2 in a cell four times as large, and by 0.2 with 60% more starts, which moved a mean of six sites by 0.1. Most hardly moved, and a few by 1 eV or more. Those starts moved HSE06's vertical levels by 0.4 eV, and formation energies in both HSE06 and r²SCAN by 0.2, apart from two sites in Si₃N₄. Where we compared them, HSE06's gaps of such cells lay from about 1.5 eV under measured ones (SiO₂ and AlN) to about 1 over (Nb₂O₅), so whether a level near an edge is in a real film's gap isn't settled.", "check_against_measurements": "We found no measured level of an identified defect in an amorphous nitride. In HSE06, eleven vertical levels in amorphous oxides were 0.9 eV from measured absorption, photoemission and detrapping energies (root mean square), which misses our bar of 0.6, though an absorption also has the attraction that these leave out. The error in a change was 1.2 eV, against 2.1 for predicting none. HSE06's thermodynamic levels in two silicate glasses failed against redox potentials in melts: under 80% of pairs were in order, and changes were worse than predicting none. A melt compensates each charge and these cells don't, and the errors follow the defect's charge, by about 1 eV for each unit.", "definitions": "A level is the Fermi level at which two relaxed charges are equal in energy, whatever barrier lies between them. A vertical level keeps the atoms of its first charge, and has no attraction between electron and hole. Each method's edges are its own highest filled and lowest empty levels of the same cell with nothing added. They can be tail states, and they and the film's own traps can lie on the miscoordinated atoms that a fast quench leaves. U is the level at which a charge gains an electron less that at which it loses one. It is given only at sites where every carrier is on or beside the defect, and the spin on the Ti changes in both steps with no bond between anions made or broken, so its mean needn't be the difference of the mean levels. A carrier counts as spread if under about half of it lies in a sphere of 15 atoms' volume. So small a cell can't hold a shallow, hydrogen-like state. A state with no unpaired electron is spin-restricted. Each method has its own state of each charge, which is the lowest that it found, except that one with a spread carrier has to be 0.7 eV lower to count, and one with a carrier trapped elsewhere 0.5 eV. Charges that weren't tried can be lower, as the film itself can trap further carriers. A bond is any contact within 0.45 Å of the covalent radii's sum that no third atom bridges at over 80°. Formation energies have the Fermi level at the method's own valence edge, and exchange atoms with ω-Ti and hcp Hf. They leave out what the glass itself gained, where undoing the defect shows a gain. If the Ti held all the change, its formal valence would be the charge plus 4. An atom's spin or share is that in its Voronoi cell.", "charges_tried": ["+1", "0", "−1", "−2"], "site": "4 of 6", "place_angstrom": [8.33, 6.34, 6.22], "bonds_of_the_Hf_that_was_there_in_r2scan": "O at 1.96, O at 1.99, N at 2.10, O at 2.16, O at 2.25, O at 2.42 Å", "the_host_cells_atoms_by_number_of_bonds_in_r2scan": {"Hf": {"5": 7, "6": 10, "7": 2, "9": 1}, "N": {"3": 12, "4": 8}, "O": {"2": 21, "3": 29}, "Si": {"4": 19, "5": 1}}, "structure_before_relaxing_made_from_the_r2scan_host": {"lattice_angstrom": [[10.876, -0.064, -0.208], [-0.064, 11.077, -0.252], [-0.207, -0.256, 11.695]], "positions_angstrom": {"Hf1": [4.78, 10.76, 4.33], "Hf2": [4.6, 4.97, 7.13], "Hf3": [5.16, 3.08, 9.85], "Hf4": [0.09, 10.51, 6.63], "Hf5": [8.18, 7.62, 2.85], "Hf6": [7.34, 10.61, 2.22], "Hf7": [6.65, -0.38, 10.93], "Hf8": [1.3, 1.28, 0.93], "Hf9": [2.22, 3.99, 10.44], "Hf10": [4.92, 8.63, 1.07], "Hf11": [3.78, 6.69, 9.64], "Hf12": [10.32, 2.46, 8.62], "Hf13": [0.69, 7.73, 10.58], "Hf14": [10.52, 0.1, 3.29], "Hf15": [7.01, 2.77, 0.82], "Hf16": [1.5, 6.82, 6.31], "Hf17": [8.03, 11.08, 7.68], "Hf18": [4.77, 5.28, 1.6], "Hf19": [4.99, 7.99, 6.64], "N20": [1.23, 8.74, 6.93], "N21": [5.94, 4.15, 11.49], "N22": [5.22, 6.91, -0.14], "N23": [10.38, 5.94, 6.03], "N24": [1.42, 2.44, 9.31], "N25": [2.34, 0.2, 10.92], "N26": [2.92, 3.88, 3.04], "N27": [2.6, 6.42, 4.58], "N28": [2.5, 8.68, 9.62], "N29": [9.64, 3.83, 10.02], "N30": [3.97, 4.68, 9.17], "N31": [8.99, 10.16, 6.06], "N32": [3.35, 6.75, 7.4], "N33": [7.63, 6.15, 10.36], "N34": [4.21, 8.77, 4.86], "N35": [0.73, 7.76, 0.91], "N36": [2.93, 9.2, 0.6], "N37": [7.1, 5.98, 1.68], "N38": [9.95, 5.52, 0.33], "N39": [0.99, 3.45, 0.55], "O40": [4.41, 1.54, 3.95], "O41": [8.0, 5.79, 4.16], "O42": [3.06, 1.56, 1.74], "O43": [8.05, 7.36, 7.91], "O44": [10.43, 0.84, 11.08], "O45": [8.97, 2.98, 0.71], "O46": [1.92, 6.05, 10.22], "O47": [5.91, 6.26, 6.28], "O48": [10.16, 6.56, 9.58], "O49": [6.83, 10.48, 4.31], "O50": [2.95, 5.06, 0.72], "O51": [0.26, 1.72, 2.59], "O52": [1.83, -0.13, 8.32], "O53": [3.73, 4.13, 5.65], "O54": [3.91, 1.2, 8.81], "O55": [4.19, 7.27, 2.45], "O56": [6.6, 0.81, 1.16], "O57": [8.64, 1.17, 3.49], "O58": [5.48, 5.11, 3.51], "O59": [5.2, 10.19, 2.43], "O60": [0.64, 0.15, 5.17], "O61": [4.99, 0.52, 6.43], "O62": [2.11, 8.69, 3.16], "O63": [3.95, 9.69, 7.68], "O64": [9.67, 3.47, 4.57], "O65": [7.55, 3.47, 2.97], "O66": [4.72, 9.78, 11.01], "O67": [9.97, 7.06, 2.67], "O68": [0.77, 10.41, 1.72], "O69": [10.16, 0.51, 8.09], "O70": [6.14, -0.03, 8.81], "O71": [5.58, 7.3, 8.75], "O72": [7.81, 8.03, 4.84], "O73": [7.32, 2.53, 5.41], "O74": [7.0, 8.71, 1.55], "O75": [5.14, 3.16, 1.84], "O76": [10.6, 3.35, 6.96], "O77": [6.58, 9.43, 6.66], "O78": [10.43, 9.32, 10.37], "O79": [1.26, 4.31, 5.27], "O80": [3.6, 2.69, 10.92], "O81": [8.03, 4.54, 6.93], "O82": [9.02, 9.62, 2.91], "O83": [6.49, 1.7, 10.66], "O84": [7.12, 8.82, 10.09], "O85": [5.87, 3.34, 7.69], "O86": [8.47, -0.17, 9.84], "O87": [0.91, 5.44, 2.44], "O88": [8.6, 10.68, 0.28], "O89": [8.11, 2.01, 7.83], "Si90": [10.18, 3.81, 0.02], "Si91": [-0.07, 6.49, 1.67], "Si92": [9.51, 10.56, 10.77], "Si93": [2.67, 4.69, 4.55], "Si94": [1.86, 4.35, 1.74], "Si95": [8.36, 2.63, 4.15], "Si96": [4.78, 0.11, 7.95], "Si97": [7.03, 5.05, 3.13], "Si98": [7.62, 9.53, 5.4], "Si99": [3.04, 9.82, 10.88], "Si100": [2.33, 9.36, 8.07], "Si101": [9.25, 5.5, 10.38], "Si102": [1.62, 9.0, 1.64], "Si103": [3.32, 7.76, 3.81], "Si104": [7.16, 7.45, 9.27], "Si105": [10.62, 4.28, 5.64], "Si106": [7.31, 3.11, 6.94], "Si107": [6.72, 6.01, -0.08], "Si108": [2.34, 1.04, 9.47], "Si109": [3.94, 2.45, 2.72], "Ti110": [8.33, 6.34, 6.22]}}, "gap_in_hse06_ev": 4.31, "gap_in_r2scan_ev": 3.32, "levels": [{"charges": "+1/0", "above_valence_edge_in_hse06_ev": 0.44, "below_conduction_edge_in_hse06_ev": 3.87, "above_valence_edge_in_r2scan_ev": -0.19, "notes_on_hse06": ["Here the spin changes on the atoms beside the Ti, and hardly on the Ti itself."]}, {"charges": "0/−1", "above_valence_edge_in_hse06_ev": 3.24, "below_conduction_edge_in_hse06_ev": 1.07, "above_valence_edge_in_r2scan_ev": 2.88}, {"charges": "−1/−2", "above_valence_edge_in_hse06_ev": 4.12, "below_conduction_edge_in_hse06_ev": 0.19, "above_valence_edge_in_r2scan_ev": 3.38, "notes_on_hse06": ["Here a carrier lies mainly on the film's atoms beyond the defect's first neighbours at charge −2, in a trap that the film has anyway or that the defect made."]}], "vertical_levels": [{"from_charge": "+1", "to_charge": "0", "above_valence_edge_in_hse06_ev": 2.01, "below_conduction_edge_in_hse06_ev": 2.3}, {"from_charge": "0", "to_charge": "−1", "above_valence_edge_in_hse06_ev": 4.38, "below_conduction_edge_in_hse06_ev": -0.07, "notes_on_hse06": ["Here it lies within the conduction band."]}, {"from_charge": "−1", "to_charge": "0", "above_valence_edge_in_hse06_ev": 1.89, "below_conduction_edge_in_hse06_ev": 2.42}], "states_in_hse06": [{"charge": "+1", "unpaired_electrons": 1, "carriers": "on or beside the defect", "lowest_of_the_charges_tried_at_fermi_levels": "below 0.44 eV", "formation_energy_in_r2scan_ev": 1.73, "correction_included_in_hse06_ev": -0.01, "bonds_of_the_added_Ti": "O at 1.81, O at 1.81, O at 2.08, O at 2.08, O at 2.14, N at 2.17 Å", "atoms_with_most_spin": [{"atom": "N23", "spin": 0.9, "from_the_added_atom_angstrom": 2.2, "bonds": "Si at 1.77, Ti at 2.17, Hf at 2.44 Å"}], "other_minima": [{"uncorrected_energy_over_this_in_hse06_ev": -0.43, "unpaired_electrons": 1, "carriers": "some trapped elsewhere in the film"}], "unpaired_electrons_tried_in_either_method": [1], "starts": {"HSE06": 4, "r²SCAN": 9}, "largest_force_ev_per_angstrom": 0.033, "relaxed_positions_of_atoms_that_moved_over_0.15_angstrom": {"N23": [10.13, 6.0, 6.0], "O43": [7.98, 7.19, 7.79], "O53": [3.58, 4.15, 5.72], "O76": [10.61, 3.58, 7.03], "O79": [1.15, 4.61, 5.28], "O81": [7.97, 4.6, 6.8], "O84": [7.14, 8.83, 9.91], "Ti110": [7.99, 6.3, 6.2]}}, {"charge": "0", "unpaired_electrons": 0, "lowest_of_the_charges_tried_at_fermi_levels": "above 0.44 eV and below 3.24 eV", "formation_energy_in_r2scan_ev": 1.54, "bonds_of_the_added_Ti": "O at 1.83, O at 1.86, N at 1.87, O at 2.12, O at 2.16, O at 2.65 Å", "unpaired_electrons_tried_in_either_method": [0], "starts": {"HSE06": 1, "r²SCAN": 7}, "largest_force_ev_per_angstrom": 0.029, "relaxed_positions_of_atoms_that_moved_over_0.15_angstrom": {"N23": [10.23, 6.02, 6.03], "O43": [8.02, 7.21, 7.78], "O47": [5.73, 6.24, 6.19], "O79": [1.17, 4.55, 5.29], "O81": [8.01, 4.62, 6.77], "O84": [7.14, 8.82, 9.9]}}, {"charge": "−1", "unpaired_electrons": 1, "carriers": "on or beside the defect", "lowest_of_the_charges_tried_at_fermi_levels": "above 3.24 eV and below 4.12 eV", "formation_energy_in_r2scan_ev": 4.42, "correction_included_in_hse06_ev": 0.33, "bonds_of_the_added_Ti": "O at 1.90, O at 1.93, O at 2.16, N at 2.18, O at 2.29, O at 2.45 Å", "atoms_with_most_spin": [{"atom": "Ti110", "spin": 0.91}], "unpaired_electrons_tried_in_either_method": [1], "starts": {"HSE06": 1, "r²SCAN": 9}, "largest_force_ev_per_angstrom": 0.02}, {"charge": "−2", "unpaired_electrons": 2, "carriers": "some trapped elsewhere in the film", "lowest_of_the_charges_tried_at_fermi_levels": "above 4.12 eV", "formation_energy_in_r2scan_ev": 7.81, "correction_included_in_hse06_ev": 0.89, "bonds_of_the_added_Ti": "O at 1.96, O at 1.99, N at 2.00, O at 2.17, O at 2.27, O at 2.67 Å", "atoms_with_most_spin": [{"atom": "Ti110", "spin": 0.92}, {"atom": "Hf16", "spin": 0.6, "from_the_added_atom_angstrom": 3.9, "bonds": "N at 2.09, N at 2.11, N at 2.14, N at 2.28 Å"}], "other_minima": [{"uncorrected_energy_over_this_in_hse06_ev": 0.78, "unpaired_electrons": 0}, {"uncorrected_energy_over_this_in_hse06_ev": 0.88, "unpaired_electrons": 0}], "unpaired_electrons_tried_in_either_method": [0, 2], "starts": {"HSE06": 4, "r²SCAN": 13}, "largest_force_ev_per_angstrom": 0.012, "relaxed_positions_of_atoms_that_moved_over_0.15_angstrom": {"N20": [1.13, 8.7, 7.19], "N36": [2.99, 9.29, 0.72], "O47": [5.77, 6.21, 6.22], "O53": [3.62, 4.0, 5.65], "O79": [1.18, 4.19, 5.0]}}]}